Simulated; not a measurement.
{"formula": "NbV3O8", "space_group": "Cm", "property": "band gap and magnetic moments under pressure", "method": {"name": "r²SCAN+U (U = 1 eV on V), from cells of slightly less and more volume with the shape and atoms relaxed, at 0 K", "program": "dft", "known_error": "In our tests of r²SCAN on nine mostly stiff crystals without moments, the gap's dE/d ln V was on average 1.0 eV from the measured one and its dE/dP 7 meV per GPa, though a soft crystal's error per GPa can be many times that, and those tests say nothing of a magnet's slopes."}, "notes": ["The remaining notes are on the crystal's structure and ground state.", "In our tests on oxides, the gap in r²SCAN with a U missed measured ones by 0.5 eV on average, and was about as often too wide as too narrow.", "r²SCAN+U can choose the wrong magnetic order, or give one to a crystal that really has none."], "structure": {"cell": {"a": 12.188, "b": 3.794, "c": 6.592, "beta": 106.46}, "sites": [["Nb", "2a", 0, 0, 0], ["V", "2a", 0.0996, 0, 0.5806], ["V", "2a", 0.2955, 0, 0.9723], ["V", "2a", 0.396, 0, 0.5442], ["O", "2a", 0.0636, 0, 0.2815], ["O", "2a", 0.1351, 0, 0.9065], ["O", "2a", 0.2496, 0, 0.6453], ["O", "2a", 0.3329, 0, 0.2887], ["O", "2a", 0.4617, 0, 0.9358], ["O", "2a", 0.5567, 0, 0.571], ["O", "2a", 0.8342, 0, 0.9838], ["O", "2a", 0.937, 0, 0.6281]], "relaxed_in": "r²SCAN+U (U = 1 eV on V)", "starting_structure": "a calculated one from the Materials Project"}, "values": {"gap_slope_with_pressure_meV_per_GPa": -13.5, "gap_slope_with_log_volume_eV": 2.25, "least_direct_gap_slope_with_log_volume_eV": 1.87, "log_moment_slope_with_log_volume": 0.31, "hydrostatic_bulk_modulus_GPa": 166}, "ground_state": {"method": "r²SCAN+U", "program": "dft", "energy_above_hull_meV_per_atom": 27, "band_gap_eV": 1.08, "magnetic_order": "antiferromagnetic"}, "notes_on_the_results": {"notes": ["With 2% less and more volume (steps of 0.02 in ln V), and the shape and atoms relaxed, in the same magnetic order, the pressure changes by +3.50 and −3.15 GPa, which is a bulk modulus of 166 GPa. Each 1% of volume changes a by 0.35%, b by 0.30% and c by 0.35%, and the angles too.", "The r²SCAN+U gap changes by −42 meV when squeezed and by +48 meV when stretched, so dE/d ln V is 2.25 eV and dE/dP is −13.5 meV per GPa.", "The least direct gap changes by −35 meV when squeezed and by +40 meV when stretched, so its dE/d ln V is 1.87 eV and its dE/dP is −11.2 meV per GPa.", "The integral of the spin density's size, which is 0.38 μB per atom, changes by −0.62% when squeezed and by +0.60% when stretched, so d ln m/d ln V is 0.31."]}, "run_times": {"this_property": ["r²SCAN+U relaxation in a fixed cell, 11 runs (24 atoms, 140 k-points, spin-polarised): from 9.8 min (6 steps) to 33 min (10 steps) on 16 vCPUs, summing to 3.7 h.", "r²SCAN+U single point with band energies, 3 runs (24 atoms, 140 k-points, bands at 96 k-points, spin-polarised): 2.5 to 3.5 min each on 16 vCPUs (Intel Xeon), summing to 9.0 min.", "Together these used 61 vCPU-hours."]}}